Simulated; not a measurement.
{"material": "amorphous SiO₂/largely crystalline HfO₂ with an oxide layer of 75% Dy and 25% Gd", "family": "dipole layers between amorphous silica and largely crystalline hafnia", "design": {"dopant": "Gd", "codopant": "Dy", "share": 75}, "added_cations_1e14_per_cm2": {"Dy": 5.44, "Gd": 1.81}, "method": "Learned potentials made this structure. NEP89 quenched the two films, and PET-MAD relaxed them, and then, with every mass set to 25 u, melted the middle of the stack at 5000 K, held it at 3200 K for 4.5 ps, cooled it to 1400 K in 9 ps and then to 100 K, and relaxed it. r²SCAN in VASP at 420 eV (PAW, Γ point, dipole correction) then relaxed it for up to 12 steps, towards 0.12 eV/Å. Atoms tagged 0 stayed where the potentials put them, and those tagged 2 moved as one body. A threshold shift is the vacuum step of a blank, which is the same stack with a layer of HfO₂, less this stack's. The learned potential is poor for open 4f shells, so it melted Y in place of Dy, and only the DFT relaxation tells the two apart. There Dy is trivalent, with its 4f electrons held in the core, so their levels are left out of the gap. The learned potential is poor for open 4f shells, so it melted Y in place of Gd, and only the DFT relaxation tells the two apart. There Gd is trivalent, with its 4f electrons held in the core, so their levels are left out of the gap. Our DFT code has no PAW file of Eu, Gd or Yb with 4f in the core, so VASP calculated these cells. The undoped ones are our DFT code's.", "check_against_measurements": "This method missed its check: for six elements, differences between mean shifts were 0.32 V off, where 0.25 was allowed and predicting no change gives 0.44. That supports a large change's direction, and not its size. The other quantities are unchecked. Measured with Dy alone, in other stacks: about −0.25 V from a 1 nm cap, of which an unknown share reached the interface (Van Elshocht et al., Journal of Vacuum Science and Technology B 27, 209, 2009). Measured with Gd alone, in other stacks: about −0.35 V from a cap of unknown dose, though +0.11 V without the gate's silicon overlayer (Caraveo-Frescas et al., Applied Physics Letters, 2012).", "limits": "There is no silicon channel, gate metal or fixed charge, and the layer was put at the interface by hand. The potentials have no explicit long-range electrostatics. PET-MAD's energies favour large dipoles more than r²SCAN's do, so it probably exaggerates differences between layers. The slab's free faces can set its gap. The melt's height is fixed by an assumed volume for each oxide, which the added thickness mostly repeats.", "note": "This is one small glass. Its step scatters from glass to glass by 0.6 to 1.2 V, depending on the layer, so only the mean of many is a prediction. A state's shares are of its weight inside VASP's PAW spheres, and another division would give other shares.", "caution": "Some of these results are doubtful; see the notes after them.", "zero_of_the_shifts": "The blank only adds HfO₂ to HfO₂, which should shift nothing, yet its vacuum step lies 0.26 ± 0.05 V from that of the stack with no layer, for an unknown cause. So the zero of these shifts is unsure by about that much, and those from the blank were mostly more negative than the measured ones.", "threshold_shift_of_all_cells_V": {"mean": -0.451, "standard_error": 0.075, "cells": 128, "mean_from_the_stack_with_no_layer": -0.186}, "r2SCAN": {"vacuum_step_hafnia_less_silica_eV": -0.549, "slab_gap_eV": 4.06, "highest_filled_state_shares": {"Si": 0.0, "O": 0.93, "Hf": 0.06, "Dy": 0.0, "Gd": 0.0}, "lowest_empty_state_shares": {"Si": 0.1, "O": 0.33, "Hf": 0.14, "Dy": 0.38, "Gd": 0.06}, "threshold_shift_V": -0.925, "largest_force_left_eV_per_angstrom": 0.698, "dopants": {"Dy": {"effective_coordination_number": 4.93, "oxygen_bond_angstrom": 2.229, "share_of_its_oxygens_on_Si": 0.29, "share_of_its_oxygens_on_Hf": 0.67}, "Gd": {"effective_coordination_number": 5.72, "oxygen_bond_angstrom": 2.291, "share_of_its_oxygens_on_Si": 0.17, "share_of_its_oxygens_on_Hf": 0.75}}, "Si_O_Si_bridges": 45, "oxygens_on_one_Si": 6, "O_O_bonds": 0}, "structure_from_the_learned_potentials": {"cell_angstrom": [10.5, 10.5, 29.0], "elements": "Si Si O O O O O Si O O Si O O O Si O O O Si O O Si Si O O O O Si O O O O Si O Si O Si O Si O O O O O Si O Si Si Si O O Si Si O O O O O O Si O O O O O Si O Si Si O Si O O O O Hf O Hf Hf Hf O O O O O O Hf Hf Hf O O O Hf Hf Hf O O O O O Hf O O O O Hf Hf O O Hf O Hf O O O Hf Hf O O O Hf Hf O O Hf O Hf Hf O Hf O Hf O O O O O O O O O O O O O Dy O O Dy Dy Dy O Dy Gd Dy O O O O Gd O O O O", "tags": "00011101010000001100100100011011000111101101111110000000010110110001011022212212211211211212211211212222111122221212121212111122212211111111222211111111111111111111", "positions_angstrom": [[7.484, 8.54, 6.046], [7.099, 0.85, 6.035], [1.597, 6.34, 5.704], [5.348, 0.41, 11.838], [5.533, 5.196, 11.788], [8.175, 8.296, 10.819], [4.735, 9.194, 8.713], [1.48, 9.923, 10.958], [6.748, 2.186, 5.168], [1.051, 0.858, 10.394], [2.865, 2.581, 6.171], [6.34, 3.605, 7.279], [8.898, 7.745, 6.093], [1.711, 3.65, 5.734], [1.023, 4.974, 6.345], [5.766, 0.5, 6.934], [2.803, 4.764, 12.263], [8.33, 4.889, 12.069], [5.43, 6.338, 5.81], [4.28, 2.982, 5.531], [6.415, 2.598, 11.003], [6.027, 9.98, 8.185], [9.657, 0.68, 7.865], [10.06, 2.954, 11.237], [5.428, 6.012, 7.425], [2.886, 7.628, 7.661], [1.308, 4.886, 7.947], [3.088, 3.624, 13.457], [1.654, 6.254, 10.201], [9.919, 5.189, 6.154], [6.496, 0.412, 9.408], [0.304, 5.417, 12.297], [6.574, 5.019, 8.061], [10.076, 2.051, 8.659], [5.82, 3.424, 5.738], [1.752, 3.218, 9.898], [6.63, 0.967, 10.922], [3.541, 2.231, 12.728], [1.74, 5.989, 11.818], [6.456, 7.503, 5.38], [3.634, 1.392, 10.168], [9.874, 5.09, 9.856], [7.07, 8.876, 7.594], [2.361, 7.262, 12.59], [5.718, 4.05, 10.672], [6.688, 4.862, 9.638], [9.717, 4.554, 11.402], [3.822, 0.989, 11.732], [9.01, 9.64, 10.627], [3.097, 2.569, 7.77], [2.08, 8.963, 5.574], [1.762, 10.338, 6.405], [2.645, 7.499, 6.056], [8.332, 1.097, 7.054], [2.472, 10.2, 7.849], [7.482, 9.965, 5.234], [10.321, 6.966, 8.104], [2.344, 8.944, 9.997], [4.007, 6.961, 5.367], [0.573, 5.834, 9.055], [2.663, 10.313, 12.14], [2.395, 1.121, 5.65], [9.371, 10.084, 9.066], [4.342, 3.825, 9.816], [0.201, 0.15, 6.734], [9.241, 6.435, 6.983], [7.943, 5.784, 7.674], [0.424, 2.291, 10.034], [3.154, 8.936, 8.582], [0.011, 9.354, 11.384], [3.213, 2.764, 9.364], [5.884, 4.93, 5.082], [5.582, 4.136, 21.902], [5.585, 7.637, 21.895], [8.11, 0.643, 22.096], [0.092, 7.498, 19.72], [8.107, 7.641, 22.093], [4.326, 0.636, 23.479], [5.289, 0.751, 19.805], [9.576, 4.139, 23.491], [2.856, 7.634, 22.086], [8.948, 0.956, 19.008], [9.181, 3.963, 18.32], [0.335, 0.65, 21.898], [9.482, 9.153, 19.797], [6.744, 5.976, 20.18], [4.327, 4.135, 23.484], [7.987, 9.564, 18.488], [5.12, 0.924, 16.484], [5.616, 2.389, 23.859], [1.823, 3.583, 14.422], [0.332, 4.137, 21.908], [9.576, 7.64, 23.48], [5.382, 4.107, 16.169], [0.191, 4.29, 19.589], [3.176, 2.382, 23.914], [3.605, 7.392, 15.147], [9.519, 7.249, 17.754], [0.368, 9.391, 23.842], [4.095, 7.736, 18.162], [1.744, 9.387, 22.375], [0.334, 7.636, 21.897], [2.86, 0.64, 22.088], [3.177, 9.385, 23.9], [6.689, 2.339, 20.314], [0.157, 0.526, 19.813], [5.427, 3.944, 19.84], [6.11, 7.369, 13.648], [8.426, 5.895, 23.912], [9.579, 0.641, 23.482], [5.587, 0.647, 21.9], [1.74, 2.387, 22.388], [4.22, 9.388, 20.16], [5.615, 9.388, 23.846], [3.954, 0.334, 18.078], [6.992, 5.889, 22.384], [2.926, 5.971, 18.495], [8.107, 4.14, 22.105], [3.946, 2.468, 16.335], [3.177, 5.89, 23.91], [5.491, 7.676, 19.775], [6.994, 9.391, 22.383], [0.941, 2.399, 20.025], [9.487, 5.902, 20.005], [0.164, 10.469, 16.297], [4.186, 2.444, 19.734], [4.325, 7.634, 23.474], [1.74, 5.884, 22.387], [8.429, 9.39, 23.911], [2.85, 9.319, 18.707], [0.366, 5.892, 23.858], [6.992, 2.391, 22.39], [6.739, 9.423, 20.231], [4.756, 9.869, 15.35], [1.513, 9.353, 20.275], [6.742, 7.923, 18.095], [4.298, 5.753, 19.876], [1.584, 7.61, 18.163], [4.378, 4.273, 14.262], [8.711, 9.978, 16.674], [8.428, 2.389, 23.918], [5.616, 5.888, 23.851], [0.368, 2.386, 23.861], [2.856, 4.136, 22.102], [10.181, 1.918, 16.4], [5.604, 7.753, 15.895], [1.109, 10.48, 18.057], [3.85, 4.982, 17.11], [4.266, 6.296, 13.335], [7.854, 5.777, 18.276], [1.792, 2.75, 16.342], [6.513, 2.338, 15.907], [7.264, 6.693, 11.935], [2.697, 9.277, 14.418], [0.533, 6.818, 16.412], [6.376, 3.94, 18.067], [1.564, 5.867, 20.19], [8.113, 0.391, 11.331], [6.491, 0.572, 18.065], [8.185, 2.25, 17.433], [1.875, 0.589, 15.386], [1.242, 4.798, 17.801], [0.756, 8.655, 15.39], [6.546, 5.76, 16.148]]}, "structure_after_r2SCAN": {"cell_angstrom": [10.5, 10.5, 29.0], "elements": "Si Si O O O O O Si O O Si O O O Si O O O Si O O Si Si O O O O Si O O O O Si O Si O Si O Si O O O O O Si O Si Si Si O O Si Si O O O O O O Si O O O O O Si O Si Si O Si O O O O Hf O Hf Hf Hf O O O O O O Hf Hf Hf O O O Hf Hf Hf O O O O O Hf O O O O Hf Hf O O Hf O Hf O O O Hf Hf O O O Hf Hf O O Hf O Hf Hf O Hf O Hf O O O O O O O O O O O O O Dy O O Dy Dy Dy O Dy Gd Dy O O O O Gd O O O O", "tags": "00011101010000001100100100011011000111101101111110000000010110110001011022212212211211211212211211212222111122221212121212111122212211111111222211111111111111111111", "positions_angstrom": [[7.484, 8.54, 6.046], [7.099, 0.85, 6.035], [1.597, 6.34, 5.704], [5.349, 0.326, 11.8], [5.583, 5.013, 11.789], [8.153, 8.217, 10.703], [4.735, 9.194, 8.713], [1.44, 9.85, 10.91], [6.748, 2.186, 5.168], [1.007, 0.808, 10.417], [2.865, 2.581, 6.171], [6.34, 3.605, 7.279], [8.898, 7.745, 6.093], [1.711, 3.65, 5.734], [1.023, 4.974, 6.345], [5.766, 0.5, 6.934], [2.784, 4.572, 12.214], [8.381, 4.883, 12.133], [5.43, 6.338, 5.81], [4.28, 2.982, 5.531], [6.499, 2.503, 10.998], [6.027, 9.98, 8.185], [9.657, 0.68, 7.865], [10.079, 2.946, 11.239], [5.428, 6.012, 7.425], [2.886, 7.628, 7.661], [1.308, 4.886, 7.947], [2.991, 3.405, 13.406], [1.7, 6.179, 10.166], [9.919, 5.189, 6.154], [6.536, 0.377, 9.404], [0.371, 5.392, 12.292], [6.574, 5.019, 8.061], [10.076, 2.051, 8.659], [5.82, 3.424, 5.738], [1.777, 3.147, 9.904], [6.664, 0.875, 10.936], [3.421, 2.05, 12.627], [1.827, 5.86, 11.761], [6.456, 7.503, 5.38], [3.631, 1.258, 10.089], [9.876, 5.101, 9.882], [7.07, 8.876, 7.594], [2.543, 7.092, 12.502], [5.77, 3.917, 10.649], [6.697, 4.81, 9.631], [9.745, 4.543, 11.428], [3.803, 0.839, 11.653], [9.003, 9.555, 10.586], [3.097, 2.569, 7.77], [2.08, 8.963, 5.574], [1.762, 10.338, 6.405], [2.645, 7.499, 6.056], [8.332, 1.097, 7.054], [2.472, 10.2, 7.849], [7.482, 9.965, 5.234], [10.321, 6.966, 8.104], [2.28, 8.865, 9.938], [4.007, 6.961, 5.367], [0.57, 5.824, 9.053], [2.677, 10.152, 12.025], [2.395, 1.121, 5.65], [9.38, 10.069, 9.05], [4.394, 3.689, 9.81], [0.201, 0.15, 6.734], [9.241, 6.435, 6.983], [7.943, 5.784, 7.674], [0.425, 2.258, 10.042], [3.154, 8.936, 8.582], [-0.008, 9.252, 11.347], [3.227, 2.676, 9.36], [5.884, 4.93, 5.082], [5.691, 3.63, 21.422], [5.693, 7.131, 21.415], [8.218, 0.137, 21.616], [0.246, 6.97, 19.194], [8.215, 7.135, 21.613], [4.434, 0.13, 22.999], [5.355, 0.323, 19.384], [9.684, 3.633, 23.011], [2.964, 7.127, 21.606], [9.032, 0.448, 18.636], [9.461, 3.429, 17.863], [0.444, 0.143, 21.418], [9.624, 8.598, 19.22], [6.874, 5.441, 19.679], [4.436, 3.628, 23.004], [8.056, 9.144, 18.097], [5.141, 0.457, 16.078], [5.724, 1.882, 23.379], [1.745, 3.428, 14.401], [0.44, 3.631, 21.428], [9.684, 7.134, 23.0], [5.487, 3.559, 15.918], [0.382, 3.771, 19.159], [3.285, 1.876, 23.434], [3.45, 6.853, 15.186], [9.899, 6.519, 17.22], [0.476, 8.885, 23.362], [4.321, 7.195, 17.776], [1.852, 8.881, 21.895], [0.442, 7.129, 21.417], [2.968, 0.134, 21.608], [3.285, 8.878, 23.42], [6.753, 1.866, 19.816], [0.273, -0.005, 19.348], [5.507, 3.536, 19.294], [6.07, 7.228, 13.49], [8.534, 5.389, 23.432], [9.688, 0.135, 23.002], [5.695, 0.141, 21.42], [1.848, 1.881, 21.908], [4.355, 8.903, 19.686], [5.724, 8.882, 23.366], [3.976, -0.114, 17.636], [7.1, 5.383, 21.904], [3.128, 5.468, 18.254], [8.216, 3.634, 21.625], [3.964, 2.002, 15.872], [3.286, 5.384, 23.43], [5.669, 7.171, 19.365], [7.103, 8.885, 21.903], [1.069, 1.859, 19.524], [9.64, 5.388, 19.554], [0.187, 9.934, 15.867], [4.277, 1.978, 19.328], [4.433, 7.128, 22.994], [1.848, 5.378, 21.907], [8.537, 8.884, 23.431], [2.986, 8.807, 18.273], [0.475, 5.385, 23.378], [7.1, 1.885, 21.91], [6.868, 8.926, 19.796], [4.783, 9.373, 15.017], [1.632, 8.853, 19.801], [6.977, 7.404, 17.686], [4.395, 5.406, 19.728], [1.829, 7.094, 17.755], [4.318, 3.961, 14.183], [8.749, 9.493, 16.263], [8.536, 1.883, 23.438], [5.724, 5.382, 23.371], [0.476, 1.88, 23.381], [2.965, 3.63, 21.622], [10.232, 1.375, 15.983], [5.636, 7.362, 15.808], [1.208, 9.962, 17.591], [4.37, 4.085, 17.539], [4.355, 5.968, 13.351], [8.135, 5.261, 17.864], [1.788, 2.185, 16.154], [6.539, 1.851, 15.498], [7.228, 6.612, 11.82], [2.765, 8.84, 14.114], [1.002, 6.247, 15.881], [6.759, 3.435, 17.634], [1.697, 5.376, 19.758], [8.131, 0.283, 11.352], [6.522, 0.064, 17.626], [8.272, 1.757, 17.031], [1.882, 0.143, 14.981], [1.583, 4.216, 17.453], [0.804, 8.165, 14.988], [6.352, 5.324, 15.666]]}, "notes_on_the_results": {"known_limit": "Where our DFT code holds a lanthanide's 4f shell in the core, it uses pslibrary's PAW files with an added f projector. That projector was set by agreement with VASP, so a repeat in VASP isn't wholly independent. "}, "run_times": ["melt and quench of 2 cells with the learned potential PET-MAD, 64 runs (164 atoms): 3,601 to 6,739 s each on 4 vCPUs (AMD EPYC).", "r²SCAN relaxation in VASP, 128 runs (164 atoms): 1,107 to 6,938 s each on 16 vCPUs (AMD EPYC, Intel Xeon).", "HSE06 single point in VASP, 4 runs (164 atoms): 1,391 to 2,169 s each on 16 vCPUs (AMD EPYC, Intel Xeon)."]}